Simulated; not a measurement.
{"formula": "K2Ca3Br8", "space_group": "C2/m", "property": "band gap", "method": {"name": "HSE06, without phonons or spin–orbit coupling, but for the values that name the coupling", "program": "dft"}, "notes": ["Coordinates of k are in the reciprocal axes of the conventional cell."], "values": {"band_gap_eV": 5.85, "gap_type": "indirect", "valence_top_at": "zone-boundary point k = (0.5, 0.5, −0.5)", "conduction_bottom_at": "Γ", "least_direct_gap_eV": 5.95, "least_direct_gap_at": "Γ", "band_gap_with_spin_orbit_eV": 5.79}, "structure": {"cell": {"a": 15.746, "b": 8.516, "c": 7.31, "beta": 108.66}, "sites": [["K", "4i", 0.2653, 0, 0.8375], ["Ca", "2a", 0, 0, 0], ["Ca", "4h", 0, 0.2598, 0.5], ["Br", "4i", 0.1054, 0, 0.408], ["Br", "4i", 0.3842, 0, 0.5518], ["Br", "8j", 0.1084, 0.2329, 0.8993]], "relaxed_in": "r²SCAN+rVV10", "starting_structure": "a calculated one from the Open Quantum Materials Database"}, "ground_state": {"method": "r²SCAN+rVV10", "program": "dft", "energy_above_hull_meV_per_atom": 25, "band_gap_eV": 5.21, "magnetic_order": "none"}, "notes_on_the_results": {"notes": ["The gap with spin–orbit coupling is HSE06's, less the 0.06 eV that the coupling takes from the gap in r²SCAN on this structure."], "on_the_method": {"known_error": "In our tests on ten ionic halides to which it gave 4 to 6 eV, HSE06 was 1.1 to 2.6 eV narrower than the measured band gap."}}, "run_times": {"this_property": ["HSE06 single point with band energies (13 atoms, 16 k-points, bands at 5 k-points): 15 s on 16 vCPUs (AMD EPYC).", "r²SCAN single point (13 atoms, 24 k-points): 8 s on 4 vCPUs (AMD EPYC).", "r²SCAN single point (13 atoms, 100 k-points): 16 s on 16 vCPUs (Intel Xeon).", "r²SCAN single point with band energies, 2 runs (13 atoms, 24 k-points): 10 s (bands at 30 k-points) and 12 s (bands at 77 k-points) on 16 vCPUs (AMD EPYC).", "r²SCAN single point with band energies (13 atoms, 24 k-points, bands at 17 k-points): 15 s on 4 vCPUs (Intel Xeon).", "r²SCAN+SOC single point with band energies (13 atoms, 24 k-points, with a search for the band edges over many further k-points): 14 s on 16 vCPUs (AMD EPYC).", "Together these used 19 vCPU-minutes.", "Of these, the runs added for a study of the band edges with spin–orbit coupling (methods run: r²SCAN, r²SCAN+SOC) used 15 vCPU-minutes.", "A calculation may also rest on runs that weren't added for it."]}}